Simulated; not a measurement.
{"film": "amorphous In–Ga–Zn oxide (In:Ga:Zn = 1:3:6)", "defect": "one added H", "method": "Plane-wave PAW DFT in VASP 6.6.1, with the potentials In_d, Ga_d_GW, Zn, O and H, at 450 eV, in a periodic amorphous cell of about 72 metal atoms, made self-consistent at the one k-point (¼, ¼, ¼). Each run begins with a rough one in PBEsol, which in a charged cell gives a BRMIX warning, as it starts from neutral atoms. Every run is a single point at a structure that r²SCAN relaxed in our DFT code, in a cell that a learned potential had quenched. A defect's structure is a minimum from a search about one site. It needn't be the lowest there, nor its charge the stable one. The cell has one defect for about 100 O, and a uniform background cancels any charge. Its O are matched to the perfect film's by the least movement, which also names any vacant site, and a distance from the defect is from the nearest of that site and its H. r²SCAN and LAK are meta-GGAs, and HSE06 is a screened hybrid. A shift is a core electron's binding energy, as XPS sees it, less its element's mean in the perfect cell. An initial-state shift has no hole, and is that of the depth of r²SCAN's 1s level, for the metals too. A shift with the hole comes from the cost in total energy of taking an electron from one atom's O 1s, In 3d, Ga 2p or Zn 2p shell and out of the cell, while the valence electrons relax, without spin, and the atoms and the other core electrons are held. That cost less the 1s level's depth is set against its mean over eight O, or two atoms of that metal, drawn at random from the perfect cell, and the difference is added to the initial-state shift. A defect's cell is aligned with the perfect one on the levels of the half of the atoms that lie furthest from the defect. The atoms described are any hydroxyl's O, the nearest metal to any H on metal and, where electrons are trapped, the nearby metal or pair of metals whose spheres gain most s electrons in r²SCAN. Beside an H, those must also match the metals that hold the electrons in our DFT code. If that leaves no O or no metal, the most changed one is added, which is that within 4 Å whose 1s level the defect moves most, up or down. In, Ga and Zn count as bonded to O within 2.65, 2.35 and 2.5 Å, and to H within 2.45, 2.2 and 2.25, and H to O within 1.3.", "film's_making": "The film is modelled by 8 cubic, periodic and stoichiometric cells of 154 atoms, with no surface and no hydrogen of their own. A learned potential cooled each from a melt, at 10 K/ps from 1,900 to 700 K, at no pressure. r²SCAN relaxed the cells to zero pressure, though a cube keeps a shear stress of about 1 GPa, and aged them: it put a vacancy (neutral, and +2) or a proton at each O, or a hydride beside each metal atom, relaxed, undid that and relaxed again, and kept any form that was over 0.04 eV lower with no O–O or metal–metal bond. A wider search can still find lower ones. A sputtered or ALD film isn't made so, and its structure may differ.", "known_errors": "An initial-state shift can have the wrong sign beside a defect: in our first 450 or so defects, r²SCAN's hole added 0.4 to 1.0 eV at a hydroxyl, and took 0.3 to 1.0 eV from a metal with trapped electrons, 0.2 ± 0.1 from a hydride's metal and 0.1 ± 0.2 from an O beside a vacancy. Beside a charged defect that was alone, with no free carriers, the shifts would be roughly 0.2 eV higher for each positive charge and lower for each negative one, which can be 100% of them, and that isn't added. The few drawn atoms leave the zero of the shifts with a hole unsure by about 0.04 eV, or 8% of a shift of 0.5 eV. In five defects' cells, a cutoff of 600 eV or four k-points moved r²SCAN's shifts by at most 0.01 eV, or 2% of their mean size. Between gases, such shifts were within about 5% of those of PySCF with all electrons, though each metal had only two or three gases. No larger cell was tried, and no second code has repeated a film.", "lab_check": "Against hydroxyls' measured O 1s shifts in eight crystalline hydroxides and oxyhydroxides, r²SCAN's were 14% (0.16 eV) off on average, mostly too small, which passes our bar of 25%. LAK's and HSE06's were 12% off. In amorphous InGaZnO₄, ZnGa₂O₄ and ZnAl₂O₄, seven separations of O 1s from a metal's line, less the same in that metal's own oxide, were 92% (0.23 eV) off in r²SCAN, which misses that bar, though the sources themselves scatter by 0.1 to 0.3 eV. The shifts of metal–metal bonds in GaSe and InSe had the right sign and were 33% too small, but are too few for a test. No shift at a vacancy or a hydride was checked.", "series": "XPS shifts: added H atoms in amorphous In–Ga–Zn oxide (In:Ga:Zn = 1:3:6)", "cell": {"name": "cell 2, site 124", "atoms_with_no_defect": "In7 Ga21 Zn42 O84", "side_Å": 12.38, "film's_density_g/cm³": 5.44}, "charge": "−1", "hydrogen_is": "a hydroxyl", "atoms_within_4_Å_of_the_defect_or_described_below,_by_their_numbers_in_this_cell,_xyz_in_Å": "H 154: 0.00 0.00 0.00; O 124: 0.25 -0.64 -0.69; O 115: -1.01 0.59 1.63; Zn 51: 2.18 -0.47 -0.46; Zn 41: -0.01 -2.43 0.16; Ga 18: -2.40 0.22 0.43; O 133: 2.04 1.11 0.82; O 106: -1.99 1.07 -1.16; Zn 52: -1.10 -0.05 -2.49; O 121: 0.96 -1.97 1.86; Zn 33: -0.41 -0.86 2.73; O 117: -2.41 -1.58 0.25; Zn 44: 0.69 2.34 1.62; O 148: -0.75 3.22 0.59; Ga 11: -1.58 2.87 -0.95; O 122: 2.80 0.73 -1.88; O 139: -0.98 -2.00 -2.80; O 150: 0.20 1.05 -3.46; Ga 9: 2.78 2.29 -0.50; O 92: 1.27 -3.24 -1.20; Zn 49: -2.34 -2.57 -1.52; Zn 68: -2.09 1.92 2.60; Ga 16: 2.81 -1.70 2.06; O 82: 3.64 -1.26 0.47; Ga 25: 1.82 0.29 -3.42; Ga 22: 0.23 -4.39 -4.68; Ga 23: 0.73 -2.87 -2.96", "about_this_form": ["Its H is bonded as at charge +1, and metals nearby trap the two further electrons. Except in Ga-rich films with no In, such forms nearly always lie over their site's form at +1 in HSE06, even with the Fermi level at the conduction edge."], "atoms": [{"line": "O 1s of atom 124", "is": "a hydroxyl's O", "neighbours_(and_how_many_O_each_metal_has)": "Zn at 1.95 Å (4 O), Zn at 2.00 Å (4 O), Zn at 2.33 Å (5 O); H at 0.976 Å", "from_the_defect_Å": 0.98, "in_the_perfect_film": "Zn at 1.91 Å (4 O), Ga at 1.93 Å (4 O), Zn at 1.98 Å (5 O), Zn at 2.23 Å (5 O)", "moved_from_there_Å": 0.54, "initial-state_shift_in_r²SCAN_eV": 0.9, "of_which_the_change_from_the_perfect_film_eV": 0.8, "shift_with_the_hole_eV": {"r²SCAN": 1.47, "LAK": 1.6, "HSE06": 1.48}}, {"line": "Ga 2p of atom 22", "is": "a metal with a share of the trapped electrons", "neighbours": "O at 1.82, 1.90 and 1.91 Å; nearest metal Ga at 2.35 Å", "from_the_defect_Å": 6.42, "in_the_perfect_film": "O at 1.78, 1.81, 1.87 and 1.92 Å; nearest metal Zn at 2.84 Å", "moved_from_there_Å": 1.18, "s_electrons_gained_in_r²SCAN": 0.1, "initial-state_shift_in_r²SCAN_eV": 0.0, "of_which_the_change_from_the_perfect_film_eV": -0.37, "shift_with_the_hole_eV": {"r²SCAN": -0.34, "LAK": -0.38, "HSE06": -0.4}}, {"line": "Ga 2p of atom 23", "is": "a metal with a share of the trapped electrons", "neighbours": "O at 1.82, 1.88 and 1.93 Å; nearest metal Ga at 2.35 Å", "from_the_defect_Å": 4.18, "in_the_perfect_film": "O at 1.79, 1.79, 1.85 and 1.93 Å; nearest metal Zn at 2.84 Å", "moved_from_there_Å": 0.76, "s_electrons_gained_in_r²SCAN": 0.08, "initial-state_shift_in_r²SCAN_eV": -0.12, "of_which_the_change_from_the_perfect_film_eV": -0.15, "shift_with_the_hole_eV": {"r²SCAN": -0.47, "LAK": -0.5, "HSE06": -0.52}}], "other_atoms_within_4_Å": {"columns": "the atom (and its neighbours), its distance from the defect in Å, its initial-state shift in r²SCAN, and the change in that from the perfect film, in eV", "rows": ["O 115 (GaZn3) 2.00 0.12 -0.03", "Zn 51 (4 O) 2.28 0.27 0.28", "Zn 41 (4 O, was 5 O) 2.44 0.54 0.02", "Ga 18 (4 O) 2.45 0.24 -0.02", "O 133 (GaZn3) 2.47 -0.07 0.01", "O 106 (Ga2Zn) 2.54 0.40 0.02", "Zn 52 (5 O) 2.73 0.23 -0.05", "O 121 (GaZn3) 2.88 0.25 -0.04", "Zn 33 (4 O) 2.89 0.01 0.01", "O 117 (GaZn2, was GaZn3) 2.89 0.28 -0.24", "Zn 44 (5 O) 2.93 -0.38 0.20", "O 148 (GaZn2) 3.35 -0.27 0.08", "Ga 11 (4 O) 3.42 0.12 0.07", "O 122 (Ga2Zn2) 3.45 0.54 0.14", "O 139 (InGaZn2) 3.58 0.42 0.04", "O 150 (GaZn2) 3.62 0.23 -0.11", "Ga 9 (5 O) 3.63 0.16 0.09", "O 92 (Ga2Zn) 3.68 0.29 0.31", "Zn 49 (4 O) 3.79 0.08 -0.01", "Zn 68 (4 O) 3.84 0.01 -0.04", "Ga 16 (4 O) 3.88 0.10 0.02", "O 82 (GaZn3) 3.88 0.42 0.18", "Ga 25 (4 O) 3.89 0.16 -0.12"]}, "initial-state_shifts_in_r²SCAN_of_the_cell's_83_O_other_than_a_hydroxyl's": {"mean_change_from_the_perfect_film_of_the_11_within_4_Å_eV": 0.03, "greatest_eV": {"here": 0.86, "at_the_same_sites_in_the_perfect_film": 0.78}, "number_over_+0.8_eV": {"here": 1, "at_the_same_sites_in_the_perfect_film": 0}}, "rough_addition_to_the_shifts_beside_the_defect_if_it_were_alone,_with_no_background_or_free_carriers,_as_a_point_charge_in_the_film's_calculated_static_permittivity_eV": -0.24, "mean_seconds_for_one_hole_on_16_vCPUs,_with_the_last_two_starting_from_r²SCAN's_orbitals": {"the start in PBEsol": 209, "r²SCAN": 225, "LAK": 307, "HSE06": 2205}, "run_times": ["r²SCAN ground state, with core levels and field gradients, in VASP, 2 runs (154 to 155 atoms): 357 to 498 s each on 16 vCPUs (Intel Xeon).", "single points with a core hole in r²SCAN, then LAK, then HSE06, in VASP, 3 runs (155 atoms): 2,717 to 3,229 s each on 16 vCPUs (AMD EPYC, Intel Xeon).", "LAK ground state, with core levels and field gradients, in VASP (155 atoms): 504 s on 16 vCPUs (Intel Xeon).", "HSE06 ground state, with core levels and field gradients, in VASP (155 atoms): 2,475 s on 16 vCPUs (Intel Xeon)."]}